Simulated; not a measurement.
{"formula": "Mn2Co21B6", "space_group": "Fm-3m", "property": "lattice thermal conductivity", "of": {"temperature_K": 300}, "method": {"name": "the phonons' Boltzmann equation with three-phonon, four-phonon and isotope scattering but none by electrons or spins, and wave-like tunnelling between branches, on forces from r²SCAN", "program": "The DFT code, phono3py 4.13 and FourPhonon 1.3, with our own scripts for the force constants", "known_error": "In our test on six metals, against the lattice's part in published calculations that have the electrons' scattering, three came within 15% and three were about 2 to 4 times too high, and four carbides and nitrides that we checked for their high values were 4 to 9 times too high."}, "notes": ["The crystal is taken as perfectly ordered, and any mixing of its elements on one kind of site, as in a solid solution, would usually lower the conductivity, and greatly if their masses differ widely.", "The conductivity is a mean over directions, for the perfect lattice as it is at 0 K, whether or not that survives to this temperature.", "The force constants were fitted to the forces in 28 randomly displaced supercells, without the long-range forces of Born charges, which need a gap.", "The forces are those of the ferromagnetic state that was calculated, at 0 K. Heat that the spins carry is left out, and so is their scattering of phonons. That scattering would lower the lattice's part, above all where the spins are disordered.", "In r²SCAN the crystal has no gap, or one of under 0.1 eV. Heat that electrons carry, which is most of a good metal's, is left out, and so is their scattering of phonons. In our test, InAs, InSb and black phosphorus, whose calculated gaps are under 0.1 eV, came within 13% of their measured conductivities. Cu, TiC and θ-TaN came within 15% of the lattice's part in published calculations that have that scattering, but W was 4 times as high. Al was about 2 to 3.5 times as high as published even without it. TiN, HfN, TaC and NbC, which were checked for their high values, were 4 to 9 times as high as published lattice parts.", "The strongest bonds set the cubic forces' share, which says little of a loosely held atom.", "The carriers' medians are weighted by the heat that each mode carries, and that of the free path needn't be the product of the other two. These medians follow whichever modes still carry the heat, so more scattering can raise them.", "Branches are counted from the lowest at each wavevector.", "The phonons' mesh has 125 wavevectors, and a listed mode's share of the heat is that of all its equivalent wavevectors together. The modes nearest Γ also stand for the longer waves that the mesh misses, so their shares, and those of the lowest frequencies, depend on the mesh.", "Tunnelling between branches is in the conductivity, and is left out of the shares of the heat and of the medians.", "The grains' walls are taken to scatter every phonon.", "An element's sites are numbered in the order in which the structure lists them.", "The heat capacity and the diffusivity too are the vibrations' alone.", "The supercells' electrons are smeared by 0.2 eV, which weakens any anomaly that comes from the Fermi surface.", "Wavevectors q are in the reciprocal axes of the conventional cell.", "The remaining notes are on the crystal's structure and ground state.", "r²SCAN puts the magnetic metals Cr, Fe and Co too low in energy beside many of their compounds, so one that has been made can seem unstable, most of all where that element is among its competing phases.", "r²SCAN can give a metal moments that are too large, or that the real one lacks, and can choose the wrong order."], "values": {"conductivity_W_per_m_K": 5.7, "isotopically_pure_conductivity_W_per_m_K": 5.7, "conductivity_in_100_nm_grains_W_per_m_K": 4.2, "frequency_below_which_heat_is_carried_in_100_nm_grains_cm-1": {"50%": 75, "90%": 194}, "percent_of_heat_by_the_lowest_three_branches_in_100_nm_grains": 61, "lattice_thermal_diffusivity_mm2_per_s": 1.6, "isochoric_heat_capacity_MJ_per_m3_K": 3.64, "heat_carriers": {"median_free_path_nm": 24, "median_speed_km_per_s": 3.1, "median_lifetime_ps": 8.2, "percent_of_heat_capacity_that_carries_half_the_heat": 0.7}, "frequency_below_which_heat_is_carried_cm-1": {"50%": 72, "90%": 160}, "percent_of_heat_by_frequency_cm-1": {"0 to 50": 21, "50 to 75": 34, "75 to 100": 16, "100 to 125": 10, "125 to 150": 6, "150 to 175": 4, "175 to 200": 2, "200 to 225": 2, "over 225": 4}, "percent_of_heat_by_branch": {"1": 21, "2": 22, "3": 27, "4": 1, "5": 1, "6": 4, "7 to 87": 24}, "modes_that_carry_the_most_heat": [{"branch": 3, "at": "q = (1/5, 1/5, 1/5)", "equivalent_wavevectors": 8, "frequency_cm-1": 72, "speed_km_per_s": 6.2, "lifetime_ps": 14, "percent_of_heat": 17.2}, {"branch": 3, "at": "q = (2/5, 0, 0)", "equivalent_wavevectors": 6, "frequency_cm-1": 77, "speed_km_per_s": 5.7, "lifetime_ps": 10, "percent_of_heat": 7.5}, {"branch": 1, "at": "q = (1/5, 1/5, 1/5)", "equivalent_wavevectors": 8, "frequency_cm-1": 35, "speed_km_per_s": 3.1, "lifetime_ps": 18, "percent_of_heat": 5.8}, {"branch": 2, "at": "q = (1/5, 1/5, 1/5)", "equivalent_wavevectors": 8, "frequency_cm-1": 35, "speed_km_per_s": 3.1, "lifetime_ps": 18, "percent_of_heat": 5.8}, {"branch": 1, "at": "q = (2/5, 0, 0)", "equivalent_wavevectors": 6, "frequency_cm-1": 46, "speed_km_per_s": 3.5, "lifetime_ps": 17, "percent_of_heat": 4.5}, {"branch": 2, "at": "q = (2/5, 0, 0)", "equivalent_wavevectors": 6, "frequency_cm-1": 46, "speed_km_per_s": 3.5, "lifetime_ps": 17, "percent_of_heat": 4.5}, {"branch": 1, "at": "q = (3/5, 1/5, 1/5)", "equivalent_wavevectors": 24, "frequency_cm-1": 68, "speed_km_per_s": 3.1, "lifetime_ps": 6.9, "percent_of_heat": 4.4}, {"branch": 2, "at": "q = (3/5, 1/5, 1/5)", "equivalent_wavevectors": 24, "frequency_cm-1": 71, "speed_km_per_s": 3.0, "lifetime_ps": 7.3, "percent_of_heat": 4.4}], "heat_capacity_weighted_anharmonic_linewidth_percent_of_frequency": 1.2, "cubic_forces_at_classical_thermal_displacements_percent_of_harmonic": 17, "four_phonon_percent_of_heat_carrying_phonons_scattering": 5, "tunnelling_percent_of_conductivity": 8}, "structure": {"cell": {"a": 10.414}, "sites": [["Mn", "8c", 0.25, 0.25, 0.25], ["Co", "4a", 0, 0, 0], ["Co", "32f", 0.3832, 0.3832, 0.3832], ["Co", "48h", 0, 0.1716, 0.1716], ["B", "24e", 0.2727, 0, 0]], "relaxed_in": "r²SCAN", "starting_structure": "a calculated one from the Materials Project"}, "ground_state": {"method": "r²SCAN", "program": "dft", "energy_above_hull_meV_per_atom": 44, "magnetic_order": "ferromagnetic"}, "notes_on_the_results": {"notes": ["The conductivity would be 5% higher without four-phonon scattering, and unchanged in the relaxation-time approximation.", "Our own correction for the longest sound waves, which phono3py's mesh samples poorly, gives 20% of the conductivity.", "Tunnelling isn't calculated again for the mean values without four-phonon scattering, with one isotope of each element and in grains, but is held at 0.47 W/(m K).", "By the fitted force constants, the lowest optical mode at Γ is 106 cm⁻¹, with 95% of its kinetic energy on Co (50% on Co1 and 35% on Co3); and the lowest mode of the waves that double the cell, at X, is 81 cm⁻¹, with 63% of its kinetic energy on Co (62% on Co2) and 37% on Mn.", "A separate calculation of its harmonic spectrum, by frozen waves, found no imaginary mode at its own wavevectors."]}, "run_times": {"this_property": ["Drawing of randomly displaced supercells: 2 s on 4 vCPUs (AMD EPYC).", "r²SCAN single point, 30 runs (spin-polarised): from 4.1 min (145 atoms, 12 k-points) to 12 min (116 atoms, 32 k-points) on 16 vCPUs (AMD EPYC), summing to 3.7 h.", "r²SCAN single point, 2 runs (145 atoms, 50 k-points, spin-polarised): 12 to 13 min each on 32 vCPUs (AMD EPYC).", "phono3py and FourPhonon, phonon Boltzmann transport with three-phonon scattering and randomly sampled four-phonon processes, after a fit of force constants to given forces (29 atoms, 125 three-phonon q-points): 63 s on 16 vCPUs (Intel Xeon).", "Together these used 73 vCPU-hours."]}}